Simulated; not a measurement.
{"material": "amorphous Zr₀.₈Ta₀.₂O₂.₁ on monolayer WS₂", "family": "amorphous insulators on monolayer channels", "design": {"channel": "WS2", "host": "Zr", "guest": "Ta", "share": 0.2, "nitrogen": 0}, "what": "one periodic stack of amorphous Zr₀.₈Ta₀.₂O₂.₁ and monolayer WS₂, with two interfaces", "formula": "Ta8W12Zr32H8O88S24", "method": "A stack is periodic, with one perfect trigonal prismatic sheet of 12 formula units between the two faces of a film of the insulator. The film was melted and quenched alone by the learned potential PET-MAD, with every mass set to 25 u, and four hydrogens on each face, which extra anions balance (two H₂O in an oxide). Restraints kept it within 21 Å, the anions apart, and each hydrogen on an anion near its face. That potential, with D3's dispersion, laid the sheet on the film and set the stack's height. Then r²SCAN+rVV10 relaxed its atoms for up to about eight steps at Γ, and r²SCAN at one other k-point lined up the sheet and the film's middle by the potentials at their atoms. The insulator's edges are medians over 6 cells of the glass alone, which PET-MAD quenched and r²SCAN relaxed. They are from PBE0 with 1/ε∞ of exact exchange, in one snapshot of PET-MAD's zero-point and 300 K vibrations. The sheet is cut from the 2H crystal, as r²SCAN+rVV10 relaxes that. Its edges are the free sheet's in HSE06, each moved as spin–orbit coupling moves r²SCAN's. The code is our DFT code, but for the crystal, the spin–orbit shifts and the glass's ε∞, which are VASP's.", "check_against_measurements": {"summary": "This method failed its check, against 20 barriers for holes by photoemission on MoS₂ and WS₂ of one or more layers. A change of insulator was 1.31 eV off (root mean square), where 0.5 was allowed and predicting no change gives 1.28. The values were 1.0 eV off, and the worst, one each of TiO₂ and ZnO, 2.5 eV. Three changes of channel on silica were 0.95 eV off, against 0.57. Six conduction edges by internal photoemission were from 0.4 eV too low to 1.4 eV too high. These figures are from before hydrogen was tethered to the anions in the melt. The channel's gap, which the barrier for electrons subtracts, is unchecked, as are the density, the permittivity and the bonds.", "properties": {}}, "caveats": ["The barriers rest on the dipoles of the film's faces, which the potential and the assumed amount of hydrogen set, and the standard errors leave that out. The potential feels no long-range field, and nothing keeps a film unpolarised. So a stack's barriers are for the film's middle, between faces whose own can differ by 2 eV. An insulator that is grown on a sheet may meet it quite differently, and its screening of the sheet's gap isn't included.", "A stack has a gap if r²SCAN gives it over 0.3 eV at its one k-point. The others are averaged in, and the mean is unsound if they are the majority.", "By our own rule, a cell is partly crystallised if its cations' strongest Bragg peak is over half a perfect crystal's. Glassy ones have 0.15 to 0.4 of it, and some lie between.", "The hybrid's gaps of these glasses can miss those of real films by about 2 eV either way. Silica's is 9.9 eV against a measured 8.9 (Afanas'ev and Stesmans, 2000).", "The quick quench leaves defects in some films, such as molecules of water, or silicon with under four anions."], "against_photoemission": "This very pair wasn't compared. In the check's ZrO₂ on monolayer WS₂, the barrier for holes is 0.57 eV below one group's measured value. This design may miss by another amount.", "this_stack": {"electron_barrier_ev": 1.258, "hole_barrier_ev": 2.201, "r2scan_gap_at_one_k_point_ev": 2.479}, "mean_of_all_stacks": {"electron_barrier_ev": 1.223, "hole_barrier_ev": 2.236, "percent_with_a_gap": 100.0}, "partly_crystallised": false, "strongest_bragg_peak_of_the_cations": 0.335, "closest_pair_across_without_hydrogen": {"atoms": "S–O", "angstrom": 2.92}, "hydrogens_on_no_anion": 0, "oxygens_with_two_or_more_hydrogens": 0, "quench_ps": 13.8, "structure_from_learned_potential": {"lattice_angstrom": [[10.97, 0.0, 0.0], [-5.485, 9.5, 0.0], [0.0, 0.0, 26.397]], "sites_fractional": [["W", 0.1721, 0.6772, 0.0548], ["S", 0.8379, 0.3443, 0.9958], ["S", 0.8374, 0.3443, 0.114], ["W", 0.3375, 0.0107, 0.0548], ["S", 0.0045, 0.6763, 0.9962], ["S", 0.005, 0.6776, 0.1133], ["W", 0.1713, 0.1774, 0.0549], ["S", 0.8374, 0.8444, 0.9955], ["S", 0.837, 0.8459, 0.1127], ["W", 0.3374, 0.5101, 0.0548], ["S", 0.0047, 0.1775, 0.9955], ["S", 0.0036, 0.1767, 0.1139], ["W", 0.5037, 0.8442, 0.0545], ["S", 0.1713, 0.5103, 0.9956], ["S", 0.1717, 0.5109, 0.1142], ["W", 0.5042, 0.3439, 0.0547], ["S", 0.1715, 0.0113, 0.9959], ["S", 0.1701, 0.0101, 0.1141], ["W", 0.6711, 0.6776, 0.0543], ["S", 0.3376, 0.344, 0.9956], ["S", 0.3379, 0.3443, 0.1141], ["W", 0.8372, 0.0114, 0.0543], ["S", 0.5039, 0.6773, 0.9954], ["S", 0.5052, 0.6778, 0.1133], ["W", 0.6707, 0.1774, 0.0548], ["S", 0.3374, 0.8441, 0.9954], ["S", 0.3378, 0.8443, 0.1139], ["W", 0.8371, 0.51, 0.0549], ["S", 0.5043, 0.1774, 0.9955], ["S", 0.5042, 0.1775, 0.114], ["W", 0.0044, 0.8445, 0.0547], ["S", 0.6715, 0.5109, 0.9954], ["S", 0.6713, 0.5119, 0.1138], ["W", 0.0046, 0.3441, 0.0549], ["S", 0.6704, 0.0106, 0.9955], ["S", 0.6704, 0.0104, 0.1137], ["O", 0.8214, 0.2921, 0.4928], ["O", 0.603, 0.6037, 0.6439], ["O", 0.2597, 0.4183, 0.8421], ["Zr", 0.8676, 0.8182, 0.4835], ["Zr", 0.7594, 0.2144, 0.7953], ["Zr", 0.2437, 0.7805, 0.6905], ["O", 0.5796, 0.6099, 0.2585], ["Zr", 0.037, 0.4077, 0.5168], ["O", 0.7156, 0.187, 0.6279], ["Zr", 0.4003, 0.8662, 0.8031], ["O", 0.8071, 0.7647, 0.8233], ["Zr", 0.4261, 0.2993, 0.5294], ["O", 0.2781, 0.1836, 0.5771], ["O", 0.2203, 0.5967, 0.5134], ["Zr", 0.0304, 0.5241, 0.7767], ["O", 0.6783, 0.3384, 0.8402], ["Zr", 0.1122, 0.0388, 0.7047], ["O", 0.9578, 0.6429, 0.8137], ["O", 0.0241, 0.6619, 0.3579], ["O", 0.2497, 0.6492, 0.3218], ["Zr", 0.085, 0.2534, 0.8093], ["O", 0.4513, 0.7319, 0.8378], ["O", 0.7462, 0.7678, 0.5532], ["O", 0.5259, 0.2109, 0.6991], ["O", 0.4997, 0.8205, 0.4319], ["O", 0.3135, 0.6101, 0.6665], ["O", 0.892, 0.7397, 0.2054], ["O", 0.8168, 0.4064, 0.7611], ["Zr", 0.3948, 0.6253, 0.2819], ["O", 0.2292, 0.645, 0.4174], ["Zr", 0.882, 0.7206, 0.3643], ["O", 0.5659, 0.5232, 0.8357], ["Ta", 0.199, 0.273, 0.3041], ["O", 0.0256, 0.9753, 0.5346], ["O", 0.9022, 0.0122, 0.7007], ["O", 0.798, 0.9845, 0.4834], ["O", 0.8811, 0.0744, 0.5964], ["O", 0.6166, 0.1089, 0.4313], ["O", 0.917, 0.4278, 0.5717], ["O", 0.1329, 0.3692, 0.3584], ["Zr", 0.4534, 0.6349, 0.4898], ["Zr", 0.2249, 0.4046, 0.6917], ["O", 0.4513, 0.8768, 0.7236], ["O", 0.8932, 0.8794, 0.4114], ["Zr", 0.7386, 0.5251, 0.8002], ["O", 0.8535, 0.3355, 0.3894], ["O", 0.8665, 0.096, 0.8076], ["Zr", 0.0612, 0.8606, 0.8307], ["O", 0.3882, 0.4436, 0.3201], ["Ta", 0.771, 0.7498, 0.2547], ["Zr", 0.8835, 0.1752, 0.6636], ["O", 0.2291, 0.6902, 0.7672], ["O", 0.4855, 0.51, 0.5378], ["Ta", 0.0858, 0.1284, 0.5822], ["Zr", 0.6661, 0.8165, 0.3959], ["Zr", 0.6166, 0.1912, 0.3467], ["O", 0.6479, 0.7097, 0.4632], ["O", 0.4998, 0.1671, 0.5155], ["O", 0.2789, 0.863, 0.5306], ["Zr", 0.6917, 0.9199, 0.5655], ["O", 0.8642, 0.8658, 0.3122], ["O", 0.0132, 0.1701, 0.2792], ["Ta", 0.9585, 0.5375, 0.6375], ["O", 0.1002, 0.0839, 0.8473], ["O", 0.214, 0.9318, 0.7185], ["O", 0.9952, 0.9085, 0.7631], ["Zr", 0.6984, 0.5754, 0.5822], ["O", 0.1025, 0.2122, 0.6528], ["Zr", 0.8165, 0.9218, 0.7675], ["Zr", 0.3726, 0.8159, 0.3703], ["O", 0.0881, 0.9707, 0.6289], ["O", 0.6489, 0.069, 0.5401], ["O", 0.2794, 0.187, 0.266], ["O", 0.0268, 0.6138, 0.7041], ["Zr", 0.0647, 0.5087, 0.3756], ["O", 0.6623, 0.6453, 0.3682], ["O", 0.285, 0.2396, 0.4717], ["O", 0.7434, 0.1298, 0.723], ["Ta", 0.1732, 0.7248, 0.4753], ["O", 0.2259, 0.4289, 0.252], ["O", 0.6366, 0.4975, 0.7359], ["Zr", 0.1123, 0.8484, 0.5748], ["Ta", 0.4258, 0.5589, 0.8144], ["O", 0.1778, 0.2108, 0.7501], ["O", 0.9958, 0.8367, 0.9016], ["O", 0.3555, 0.4913, 0.4319], ["O", 0.4994, 0.8106, 0.5296], ["O", 0.7444, 0.9007, 0.235], ["Ta", 0.2131, 0.308, 0.4216], ["Zr", 0.6953, 0.2677, 0.5591], ["O", 0.0423, 0.2824, 0.4529], ["O", 0.9141, 0.674, 0.5902], ["O", 0.3697, 0.9402, 0.6377], ["O", 0.6326, 0.377, 0.3874], ["O", 0.5499, 0.2828, 0.2965], ["O", 0.7297, 0.1601, 0.2943], ["O", 0.2542, 0.8942, 0.8365], ["O", 0.0308, 0.7648, 0.5002], ["Zr", 0.4808, 0.9772, 0.4894], ["Zr", 0.5848, 0.4662, 0.3222], ["Zr", 0.7753, 0.4327, 0.4454], ["O", 0.09, 0.381, 0.7472], ["Ta", 0.5598, 0.385, 0.6771], ["Zr", 0.5456, 0.0461, 0.6734], ["O", 0.3786, 0.3555, 0.6741], ["O", 0.4439, 0.0067, 0.344], ["O", 0.9652, 0.3544, 0.828], ["O", 0.629, 0.7748, 0.7472], ["Zr", 0.8142, 0.0427, 0.2943], ["O", 0.6121, 0.8876, 0.639], ["O", 0.6912, 0.4413, 0.5169], ["O", 0.8358, 0.6338, 0.4367], ["O", 0.7672, 0.4809, 0.6496], ["O", 0.3914, 0.5321, 0.7452], ["O", 0.5727, 0.0521, 0.8136], ["O", 0.0017, 0.5304, 0.4569], ["O", 0.5611, 0.3455, 0.5987], ["O", 0.1111, 0.2963, 0.5516], ["O", 0.3027, 0.8898, 0.4369], ["O", 0.5291, 0.7864, 0.3342], ["O", 0.7923, 0.6025, 0.2967], ["O", 0.1373, 0.7021, 0.6186], ["Zr", 0.5236, 0.7092, 0.6829], ["O", 0.0048, 0.3901, 0.6563], ["O", 0.2097, 0.1897, 0.3681], ["Zr", 0.8167, 0.1446, 0.4388], ["O", 0.7824, 0.03, 0.3731], ["O", 0.4135, 0.7353, 0.2215], ["H", 0.155, 0.4142, 0.2275], ["H", 0.9242, 0.6736, 0.2107], ["H", 0.3724, 0.1965, 0.2709], ["H", 0.4934, 0.7835, 0.1995], ["H", 0.0489, 0.8233, 0.9278], ["H", 0.755, 0.7498, 0.8543], ["H", 0.5976, 0.2953, 0.8621], ["H", 0.085, 0.0765, 0.8835]]}, "structure_after_r2scan": {"lattice_angstrom": [[10.97, 0.0, 0.0], [-5.485, 9.5, 0.0], [0.0, 0.0, 26.397]], "sites_fractional": [["W", 0.2318, 0.7342, 0.0557], ["S", 0.8966, 0.4012, 0.9955], ["S", 0.8963, 0.4003, 0.1146], ["W", 0.3963, 0.0674, 0.0549], ["S", 0.0648, 0.7337, 0.9976], ["S", 0.0639, 0.7342, 0.1145], ["W", 0.2301, 0.2344, 0.055], ["S", 0.8968, 0.9026, 0.9958], ["S", 0.8964, 0.9031, 0.1143], ["W", 0.3966, 0.5672, 0.055], ["S", 0.0635, 0.2348, 0.9954], ["S", 0.0635, 0.2348, 0.1145], ["W", 0.5636, 0.9014, 0.055], ["S", 0.2306, 0.568, 0.9956], ["S", 0.2302, 0.5666, 0.1149], ["W", 0.5628, 0.4008, 0.0544], ["S", 0.2292, 0.0671, 0.9956], ["S", 0.2301, 0.0681, 0.1147], ["W", 0.7308, 0.735, 0.0549], ["S", 0.3961, 0.4009, 0.9952], ["S", 0.3969, 0.4007, 0.1144], ["W", 0.8963, 0.0684, 0.055], ["S", 0.5635, 0.7344, 0.9955], ["S", 0.5641, 0.7342, 0.1143], ["W", 0.7297, 0.2343, 0.0548], ["S", 0.3966, 0.9006, 0.9956], ["S", 0.3977, 0.902, 0.1148], ["W", 0.8957, 0.5666, 0.0553], ["S", 0.5628, 0.2337, 0.9952], ["S", 0.563, 0.2346, 0.1142], ["W", 0.0629, 0.9019, 0.0555], ["S", 0.7307, 0.5682, 0.9953], ["S", 0.728, 0.5662, 0.114], ["W", 0.0635, 0.4015, 0.0549], ["S", 0.7296, 0.0678, 0.9953], ["S", 0.7298, 0.0683, 0.1145], ["O", 0.8076, 0.278, 0.4928], ["O", 0.5845, 0.5869, 0.6442], ["O", 0.243, 0.3997, 0.8403], ["Zr", 0.8534, 0.8054, 0.4832], ["Zr", 0.7404, 0.196, 0.7964], ["Zr", 0.2254, 0.7634, 0.6904], ["O", 0.5661, 0.5959, 0.2574], ["Zr", 0.0225, 0.3936, 0.517], ["O", 0.6993, 0.1713, 0.6281], ["Zr", 0.3827, 0.8459, 0.8029], ["O", 0.7883, 0.7458, 0.8234], ["Zr", 0.409, 0.2841, 0.5299], ["O", 0.2604, 0.1661, 0.5767], ["O", 0.206, 0.5834, 0.5131], ["Zr", 0.0123, 0.5042, 0.7762], ["O", 0.6631, 0.3208, 0.8414], ["Zr", 0.0934, 0.0214, 0.7053], ["O", 0.9401, 0.6241, 0.8122], ["O", 0.0049, 0.6428, 0.3578], ["O", 0.2359, 0.6361, 0.3217], ["Zr", 0.0665, 0.2343, 0.8091], ["O", 0.4313, 0.7108, 0.8381], ["O", 0.7291, 0.7532, 0.5531], ["O", 0.5075, 0.1945, 0.6989], ["O", 0.4864, 0.8067, 0.4315], ["O", 0.2964, 0.5942, 0.6657], ["O", 0.8866, 0.744, 0.2045], ["O", 0.7978, 0.387, 0.7615], ["Zr", 0.38, 0.6118, 0.2812], ["O", 0.214, 0.6323, 0.4173], ["Zr", 0.8671, 0.7081, 0.3641], ["O", 0.5478, 0.5036, 0.8353], ["Ta", 0.1861, 0.2602, 0.304], ["O", 0.0076, 0.9593, 0.5354], ["O", 0.8836, 0.9966, 0.7018], ["O", 0.784, 0.9709, 0.4828], ["O", 0.8643, 0.0596, 0.5974], ["O", 0.6027, 0.0965, 0.4318], ["O", 0.9008, 0.4141, 0.5711], ["O", 0.1222, 0.3569, 0.3582], ["Zr", 0.4408, 0.6221, 0.4899], ["Zr", 0.2061, 0.3888, 0.6912], ["O", 0.4331, 0.8582, 0.7227], ["O", 0.8797, 0.8673, 0.4111], ["Zr", 0.7204, 0.5063, 0.8002], ["O", 0.8391, 0.3205, 0.3897], ["O", 0.8475, 0.0784, 0.8078], ["Zr", 0.0443, 0.8416, 0.829], ["O", 0.3762, 0.4322, 0.3193], ["Ta", 0.757, 0.7377, 0.2537], ["Zr", 0.867, 0.1616, 0.6654], ["O", 0.2116, 0.6685, 0.7667], ["O", 0.4705, 0.4954, 0.5377], ["Ta", 0.0675, 0.1124, 0.5831], ["Zr", 0.6516, 0.8028, 0.3953], ["Zr", 0.6057, 0.1797, 0.3472], ["O", 0.6339, 0.6959, 0.4626], ["O", 0.4864, 0.1547, 0.5156], ["O", 0.2657, 0.8504, 0.5308], ["Zr", 0.6763, 0.906, 0.5664], ["O", 0.8422, 0.8515, 0.3128], ["O", 0.9997, 0.1557, 0.2799], ["Ta", 0.9416, 0.523, 0.6369], ["O", 0.0767, 0.0609, 0.8464], ["O", 0.1936, 0.9113, 0.7197], ["O", 0.9732, 0.8872, 0.7621], ["Zr", 0.682, 0.5618, 0.5828], ["O", 0.0846, 0.1955, 0.6531], ["Zr", 0.7967, 0.9031, 0.7685], ["Zr", 0.3585, 0.8021, 0.3701], ["O", 0.0703, 0.9556, 0.6292], ["O", 0.6355, 0.056, 0.5398], ["O", 0.267, 0.1736, 0.2666], ["O", 0.0094, 0.5948, 0.7037], ["Zr", 0.0503, 0.4942, 0.3756], ["O", 0.6486, 0.6299, 0.368], ["O", 0.2677, 0.2229, 0.4719], ["O", 0.7233, 0.1139, 0.7234], ["Ta", 0.1593, 0.7114, 0.4757], ["O", 0.2105, 0.4155, 0.2517], ["O", 0.6186, 0.4796, 0.7356], ["Zr", 0.0986, 0.8353, 0.5755], ["Ta", 0.4096, 0.5411, 0.8133], ["O", 0.1623, 0.1931, 0.7503], ["O", 0.9802, 0.8116, 0.9001], ["O", 0.3413, 0.4785, 0.4322], ["O", 0.4853, 0.7979, 0.5291], ["O", 0.7278, 0.8882, 0.235], ["Ta", 0.1999, 0.2948, 0.4219], ["Zr", 0.6811, 0.2536, 0.5591], ["O", 0.0287, 0.27, 0.4525], ["O", 0.8982, 0.6612, 0.5915], ["O", 0.3504, 0.926, 0.6378], ["O", 0.623, 0.3667, 0.3867], ["O", 0.5378, 0.2696, 0.2967], ["O", 0.7186, 0.1502, 0.2941], ["O", 0.2365, 0.8741, 0.8356], ["O", 0.0166, 0.7502, 0.5011], ["Zr", 0.4666, 0.9648, 0.4895], ["Zr", 0.5726, 0.4541, 0.3206], ["Zr", 0.7624, 0.4215, 0.4458], ["O", 0.0591, 0.3506, 0.7447], ["Ta", 0.5404, 0.3681, 0.6765], ["Zr", 0.5276, 0.0301, 0.6732], ["O", 0.3592, 0.3382, 0.6734], ["O", 0.4342, 0.9939, 0.3441], ["O", 0.951, 0.3391, 0.8281], ["O", 0.6082, 0.7557, 0.7487], ["Zr", 0.7991, 0.0295, 0.2938], ["O", 0.5945, 0.8716, 0.6392], ["O", 0.6776, 0.4286, 0.5169], ["O", 0.8229, 0.6224, 0.4367], ["O", 0.7494, 0.4642, 0.6491], ["O", 0.3713, 0.5149, 0.7442], ["O", 0.5552, 0.0307, 0.8137], ["O", 0.9875, 0.5164, 0.457], ["O", 0.5435, 0.3309, 0.5985], ["O", 0.094, 0.2803, 0.5517], ["O", 0.2892, 0.8763, 0.437], ["O", 0.5139, 0.7701, 0.334], ["O", 0.7802, 0.5934, 0.2955], ["O", 0.1212, 0.6869, 0.6183], ["Zr", 0.5048, 0.6931, 0.6836], ["O", 0.9897, 0.3752, 0.6543], ["O", 0.2001, 0.179, 0.3681], ["Zr", 0.8026, 0.131, 0.4387], ["O", 0.7655, 0.0161, 0.3728], ["O", 0.4082, 0.731, 0.2228], ["H", 0.1353, 0.3979, 0.2288], ["H", 0.9337, 0.6901, 0.2068], ["H", 0.3591, 0.1808, 0.2718], ["H", 0.4923, 0.7913, 0.2038], ["H", 0.0285, 0.7803, 0.9228], ["H", 0.7409, 0.7337, 0.8555], ["H", 0.5825, 0.2782, 0.8635], ["H", 0.0652, 0.0543, 0.8828]]}, "definitions": "The barrier for holes is the channel's valence edge less the insulator's, and that for electrons is the insulator's conduction edge less the channel's. By our own rule, the glass's valence edge passes over one filled level for every 20 anions, which in oxides usually puts it 0.2 to 0.7 eV under the highest, and with nitrogen can put it further. Its conduction edge passes over up to as many empty levels that are spread over fewer than ten atoms.", "run_times": ["r²SCAN and HSE06 on the channel in our DFT code, 2 runs (3 to 12 atoms): 22 to 28 s each on 16 vCPUs (AMD EPYC, Intel Xeon).", "melt, quench and vibrations of the glass with PET-MAD, 6 runs (93 atoms): 1,764 to 1,951 s each on 4 vCPUs (AMD EPYC).", "r²SCAN relaxation of the glass in our DFT code, 6 runs (93 atoms): 109 to 373 s each on 16 vCPUs (AMD EPYC, Intel Xeon).", "levels of the glass in our DFT code, once with HSE06 and twice with dielectric-dependent PBE0, 6 runs (93 atoms): 173 to 375 s each on 16 vCPUs (AMD EPYC).", "melt and quench of the film with PET-MAD, 16 runs (136 atoms): 1,076 to 2,406 s each on 4 vCPUs (AMD EPYC, Intel Xeon).", "relaxation of the sheet on the film with PET-MAD and D3, 16 runs (172 atoms): 397 to 988 s each on 4 vCPUs (AMD EPYC).", "r²SCAN+rVV10 relaxation of the stack in our DFT code, 16 runs (172 atoms): 67 to 182 s each on 16 vCPUs (AMD EPYC, Intel Xeon)."]}